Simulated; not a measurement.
{"material": "amorphous Al₆₂Si₃₈ oxide", "nominal_atomic_percent": {"Al": 23.05, "O": 62.83, "Si": 14.13}, "how_its_cells_were_made": "The learned potential PET-MAD-S 1.6 cooled 6 melts of about 100 atoms (starting temperature 3500 to 4000 K) at 78 to 89 K/ps, with its pressure corrected to DFT's, to 45% of their starting temperature, and then to 300 K in a few ps. VASP, in r²SCAN+rVV10 without spin, then relaxed each glass's atoms and volume at 0 K. Springs kept the hot anions from pairing. So fast a quench leaves more disorder than a real glass has, and the composition may really crystallise or unmix.", "cell": "Number 6 of 6. One cell's values scatter about the glass's.", "atoms_in_the_cell": {"Al": 24, "O": 64, "Si": 14}, "structure": {"method": "A learned potential's quench, last relaxed in r²SCAN+rVV10 by our DFT code.", "cubic_cell_side_angstrom": 10.98, "positions_angstrom": {"Al": [[2.07, 8.82, 3.42], [4.28, 10.86, 3.35], [0.83, 0.37, 10.82], [0.76, 3.57, 8.82], [10.3, 7.38, 3.33], [6.07, 2.22, 2.49], [6.27, 9.36, 1.19], [6.06, 6.07, 1.51], [8.24, 9.29, 6.81], [7.48, 8.58, 4.01], [7.76, 3.06, 6.08], [4.14, 7.86, 2.03], [3.05, 1.34, 9.38], [9.21, 9.68, 1.35], [2.25, 10.61, 7.84], [6.78, 4.62, 4.14], [4.05, 4.83, 3.35], [0.7, 8.34, 0.71], [4.9, 4.81, 6.48], [9.03, 7.07, 6.08], [0.32, 9.38, 5.72], [9.81, 4.03, 3.68], [10.23, 3.45, 0.46], [0.46, 5.09, 6.7]], "O": [[2.8, 7.3, 8.51], [9.88, 8.66, 6.34], [0.21, 0.02, 5.05], [0.88, 1.39, 2.9], [6.42, 10.74, 8.85], [7.02, 1.5, 6.02], [8.91, 2.89, 7.34], [3.43, 7.86, 3.88], [4.41, 1.77, 10.38], [2.86, 1.39, 7.53], [8.74, 9.9, 8.32], [2.37, 4.56, 3.33], [5.69, 7.71, 1.03], [1.51, 5.81, 5.51], [0.2, 3.72, 4.71], [10.79, 5.65, 3.31], [2.26, 1.82, 5.07], [2.14, 3.0, 9.74], [7.09, 5.71, 2.88], [1.11, 3.32, 7.1], [6.82, 2.64, 1.03], [4.49, 1.3, 2.2], [2.79, 5.45, 10.41], [5.16, 8.39, 8.85], [8.85, 7.46, 4.28], [2.41, 0.77, 0.54], [4.57, 5.74, 4.91], [8.64, 1.16, 9.53], [4.25, 7.95, 6.41], [3.7, 10.55, 8.88], [6.22, 5.06, 0.16], [0.95, 5.35, 8.5], [9.58, 0.11, 2.35], [6.5, 4.33, 5.93], [2.5, 10.55, 3.72], [1.71, 9.51, 6.71], [4.8, 9.53, 2.4], [7.55, 7.72, 6.66], [8.77, 4.36, 0.5], [3.66, 3.62, 6.39], [0.89, 7.32, 10.33], [4.88, 5.86, 7.82], [5.22, 10.07, 10.98], [8.3, 3.71, 4.46], [9.85, 5.63, 6.45], [6.93, 1.06, 3.42], [7.57, 10.04, 5.2], [0.01, 9.91, 0.34], [10.19, 3.21, 9.53], [10.76, 1.64, 0.53], [7.68, 9.18, 2.34], [8.0, 9.96, 10.97], [0.77, 4.28, 0.54], [5.42, 3.64, 3.41], [7.45, 3.43, 9.48], [10.21, 8.11, 1.75], [1.35, 0.43, 9.17], [3.25, 3.3, 1.13], [5.07, 0.04, 4.86], [0.57, 8.39, 4.17], [5.94, 7.88, 4.27], [9.87, 2.93, 2.32], [4.36, 6.06, 2.17], [2.22, 8.33, 1.72]], "Si": [[2.29, 4.06, 0.09], [1.39, 0.73, 4.27], [3.68, 1.72, 0.82], [7.28, 3.88, 0.08], [2.49, 2.57, 6.48], [8.73, 2.65, 8.9], [10.44, 1.4, 2.14], [4.6, 7.42, 4.95], [5.12, 9.92, 9.41], [7.94, 10.68, 9.46], [6.64, 0.45, 4.9], [4.33, 7.35, 7.93], [1.85, 6.41, 9.46], [1.12, 4.97, 4.2]]}}, "density": {"method": "The volume that VASP's r²SCAN+rVV10 gave after the learned potential's quench.", "known_error": "It was 4% from the measured density (root mean square) in 45 oxide glasses and dense films.", "g_per_cm3": 2.59}, "thermal_conductivity": {"method": "Calculated by the harmonic theory of Allen and Feldman, in r²SCAN+rVV10 without spin, by our plane-wave PAW DFT code. That relaxed the cell's atoms again at its volume, to 0.003 eV/Å, and found its force constants by perturbation theory, at 500 eV and Γ. They were interpolated to 4×4×4 wavevectors, with the long-ranged forces of the Born charges. A mode's diffusivity sums its couplings to the others by the heat flux, and we gave that sum's delta function a Gaussian's standard deviation of 1.5 meV, which is four spacings of the lower half of the modes. The modes have Bose–Einstein statistics, and the structure is frozen at every temperature. Anharmonicity, the long free paths of sound waves, any electrons' heat and a film's interfaces are left out.", "known_error": "It usually reads low, and it failed its check on films. For about 55 bulk oxide glasses at room temperature, it gave a median 0.8 of the measured value, and 0.65 to 1.1 for eight in ten. About a quarter of those were measured as diffusivities, which we multiplied by our own heat capacities. For 19 oxide and nitride films the median was 0.8 too, but that range was 0.5 to 1.6, and it predicted the changes between one laboratory's films no better than assuming none. In–Zn and In–Ga–Zn oxides read 0.45 to 0.75, and no oxide of Hf or Zr could be checked. Other temperatures are nearly unchecked, and the cold values can be much lower still, as Si₃N₄'s was at 100 K.", "at_300_k_w_per_m_k": 0.976, "along_x_y_and_z_at_300_k_w_per_m_k": [0.982, 0.951, 0.996], "by_temperature_w_per_m_k": {"100 K": 0.436, "150 K": 0.64, "200 K": 0.788, "250 K": 0.896, "300 K": 0.976, "400 K": 1.08, "500 K": 1.15, "600 K": 1.19}}, "dielectric_response": {"method": "Perturbation theory in r²SCAN+rVV10 by our DFT code, on a shifted 2×2×2 mesh, with the ions' part from the harmonic modes at Γ. One soft mode can dominate that part in a cell.", "known_error": "These weren't themselves checked against measurements. In 356 oxide cells both constants were a median 2% above those of a method in VASP, whose static constant erred by about 25% against measured oxides. That one was 1.6 to 1.8 times too high for five of nine films with much La or Zr, and only 0.4 to 0.6 of the four highest measured constants, those of Nb₂O₅, SrTa₂O₆, LaLuO₃ and a bismuth borate.", "electronic_dielectric_constant": 2.43, "static_dielectric_constant": 6.26, "mean_born_charges_e": {"Al": 2.65, "O": -1.68, "Si": 3.12}}, "run_times": ["r²SCAN+rVV10 relaxation, perturbation theory with a field and Allen–Feldman sums in our DFT code (102 atoms): 427 s on 16 vCPUs (AMD EPYC)."]}